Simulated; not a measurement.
{"formula": "Sr4SBr6", "space_group": "P4_2/nmc", "property": "orbital make-up of the electronic states", "method": {"name": "r²SCAN+rVV10, with Löwdin's projections of the states", "program": "our DFT code", "known_error": "In our tests on 61 crystals, our DFT code and VASP agreed within 0.05 eV on a centre and 1 point on a share nine times in ten, but another choice of orbitals often changes a share by 10 to 60% of itself, and typically moves a centre by 0.1 eV, or by 0.3 for an early metal's d and 0.7 for a metal's p."}, "notes": ["Our DFT code projects the states on free atoms' orbitals, made orthogonal by Löwdin's method, and our own script averages over energy, so counts and shares are approximate.", "A shell's centre is the mean energy of the middle 80% of its filled states, over all its element's atoms, and its marks are the means around their 10% and 90% points. Its count includes its share of the bonds, so a formally empty shell has one too.", "Energies are from the valence-band top, and states are counted down to −17 eV. A shell may have gaps between its marks, so its centre is a mean and needn't be a level. Weight in a distant band can pull a mark far out, and the centre too.", "The shares of the highest filled and the lowest empty state are means over any states that are degenerate with them. Those within 0.3 eV can differ, since a flatter band nearby can outweigh that state.", "The empty d shell of Sr is projected on for the shares, and not for the counts.", "The d shell of Sr is wide enough to take in part of the neighbours' states, so its weight in the filled states can be too high.", "These states are calculated without spin–orbit coupling, which would split Br 4p.", "The remaining notes are on the crystal's structure and ground state.", "The gap of a halide in r²SCAN+rVV10 is typically 25 to 35% too narrow, by our tests."], "caution": "Some of these results are doubtful; see the notes after them.", "structure": {"origin_choice": 2, "cell": {"a": 10.076, "c": 7.298}, "sites": [["Sr", "8g", 0.25, 0.0023, 0.0694], ["S", "2a", 0.75, 0.25, 0.75], ["Br", "4d", 0.25, 0.25, 0.3302], ["Br", "8f", 0.5414, 0.4586, 0.25]], "relaxed_in": "r²SCAN+rVV10", "starting_structure": "a calculated one from the Alexandria database"}, "values": {"filled_shells": {"S 3p": {"electrons_per_atom": 5.5, "centre_eV": -0.12, "lower_mark_eV": -0.7, "upper_mark_eV": 0.0}, "Br 4p": {"electrons_per_atom": 5.8, "centre_eV": -1.73, "lower_mark_eV": -2.7, "upper_mark_eV": -0.8}}, "shares_within_0.3_eV_of_the_valence_band_top_percent": {"S 3p": 74, "Br 4p": 12, "Sr 4d": 11, "the rest": 3}, "shares_within_0.3_eV_of_the_conduction_band_bottom_percent": {"Sr 4d": 7, "Br 4p": 2, "the rest": 90}, "shares_of_the_highest_filled_state_percent": {"S 3p": 72, "Br 4p": 15, "Sr 4d": 11, "the rest": 3}, "shares_of_the_lowest_empty_state_percent": {"Sr 4d": 5, "the rest": 95}}, "ground_state": {"method": "r²SCAN+rVV10", "program": "our DFT code", "energy_above_hull_meV_per_atom": 45, "magnetic_order": "none"}, "notes_on_the_results": {"notes": ["The rest of the states lies in shells that aren't named, such as most elements' outer s, or in no orbital, as between the atoms. At the conduction-band bottom it is so large that the named shells are a poor description. Most metals' empty p shells aren't projected on, so their neighbours' counts and shares take in part of that weight."]}, "run_times": {"this_property": ["Our DFT code, r²SCAN+rVV10 single point with density of states, 2 runs (22 atoms, 36 k-points, 288-point k-mesh for the density of states): 70 to 83 s each on 16 vCPUs (Intel Xeon).", "Of these, the runs added for the analysis of the shells (methods run: r²SCAN+rVV10) used 22 vCPU-minutes.", "Of these, the runs added for the analysis of the band edges (methods run: r²SCAN+rVV10) used 19 vCPU-minutes.", "A calculation may also rest on runs that weren't added for it."]}}